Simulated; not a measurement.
{"formula": "TaNbPd2B2", "space_group": "Amm2", "property": "optical response and colour of a metal", "method": {"name": "r²SCAN", "program": "dft", "known_error": "In our tests on 21 metals, its reflectance near 633 nm missed the measured one by 4 percentage points in the median, but by 19 to 28 in copper, TiN and AuAl₂, and in an earlier test by 38 in VN."}, "notes": ["The spectrum is that of independent particles, without local fields or spin–orbit coupling. The free electrons' damping isn't calculated, but taken as 0.1 eV. The transitions between bands are smeared by 0.1 eV, and their lifetimes, which would smooth peaks and dips, are left out.", "A reflectance is a flat surface's at normal incidence, and the colour is that of its mirror reflection in daylight. They and ε are means over polarisations. The film is free-standing and has that mean ε, and the sunlight is AM1.5G. The sphere is far smaller than the wavelength, and a value for a range is a mean over photon energy.", "The lowest plasmon is taken as the first energy at which ε₁ rises through zero with an ε₂ under 2, or under 5 if that zero is sharp. The strongest peak of energy loss can lie far higher. Over 8 eV ε₁ often grazes zero, so the plasmon can be many eV wide, and another zero could have counted. Its energy hasn't been tested against measurement."], "values": {"unscreened_plasma_energy_of_free_electrons_eV": 4.5, "least_unscreened_plasma_energy_over_polarisations_eV": 2.83, "polarisation_of_plasmon_and_onset": "along a", "lowest_plasmon_eV": 18.75, "interband_onset_eV": null, "reflectance_percent": {"450 nm": 52, "550 nm": 55, "633 nm": 54, "650 nm": 54}, "permittivity_at_633_nm": {"ε1": 8.0, "ε2": 24}, "interband_ε2": {"0.5 eV": 37, "0.75 eV": 31, "1 eV": 29, "1.25 eV": 26, "1.5 eV": 25, "2 eV": 24, "3 eV": 20, "5 eV": 9.8}, "colour_CIELAB": {"L*": 79, "a*": -2, "b*": 2, "C*": 2}, "sunlight_absorbed_by_an_opaque_piece_percent": 43, "daylight_through_a_10_nm_film_percent": 18, "width_of_hyperbolic_range_eV": 0.0, "absorption_of_a_small_sphere_in_water_um2_per_um3": {"400 to 700 nm": 11, "700 to 1350 nm": 4.2}, "mean_interband_ε2_from_800_to_2500_nm": 29}, "structure": {"cell": {"a": 3.103, "b": 3.38, "c": 14.212}, "sites": [["Ta", "2a", 0, 0, 0], ["Nb", "2b", 0.5, 0, 0.1802], ["Pd", "2a", 0, 0, 0.7881], ["Pd", "2b", 0.5, 0, 0.3938], ["B", "2a", 0, 0, 0.6208], ["B", "2b", 0.5, 0, 0.5591]], "relaxed_in": "r²SCAN", "starting_structure": "a calculated one from the Open Quantum Materials Database"}, "ground_state": {"method": "r²SCAN", "program": "dft", "energy_above_hull_meV_per_atom": 10, "magnetic_order": "none"}, "notes_on_the_results": {"notes": ["The free electrons' plasma energy is 4.50 eV (5.2 along a, 5.1 along b and 2.8 along c). The plasmon is given for light polarised along a, where the crystal conducts best. That polarisation's ε₁ first rises through zero at 1.23 eV, but with an ε₂ of 30 that is too damped to count as a plasmon. The lowest zero that is sharp, or has little loss, is the plasmon at 18.75 eV.", "For light polarised along a, the ε₂ of the transitions between bands is already over 1 at 0.3 eV, the lowest energy that is looked at, so no onset is given. A clear window, in which it stays under 1 just above the plasmon, is looked for only where the plasmon lies under 5 eV.", "At 633 nm, depending on the polarisation, it reflects 55% along a, 53% along b and 54% along c, a contrast of 2 points.", "The absorption of a small sphere of it in water has no strong, clear peak between 0.5 and 5 eV, but rises to 52 μm² per μm³ by 5 eV. The sphere's plasmon needs ε₁ near −3.5 and a small ε₂.", "From 2.19 eV to 4.02 eV, ε₁ is negative for one polarisation and positive for another, and that is the widest of several such stretches. But to count as hyperbolic it has to be larger in size than ε₂ in both, and no such range is 0.05 eV wide. Within that stretch it comes nearest at 2.52 eV, where ε is −5.5 + 20i along a, −0.41 + 19i along b and 12 + 26i along c."]}, "run_times": {"this_property": ["r²SCAN single point with independent-particle optics (6 atoms, 800 k-points, 81 bands, k·p interpolation between the k-points): 80 s on 4 vCPUs (AMD EPYC)."]}}